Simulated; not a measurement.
{"formula": "CuCrHfS4", "space_group": "P2/m", "property": "magnetic ground state among collinear orders", "method": {"name": "r²SCAN", "program": "dft", "known_error": "On insulators without a U in our tests, it told rightly whether a magnet has a net moment or is an antiferromagnet in 124 of 135, missed measured ordered moments by 0.4 μB on average, and gave an order to 9 of 22 that really have none. Its competing phases and elements may have used any of our builds. Put on one zero, their energies agreed within 0.13 meV per atom in nine of ten, but about one magnetic run in fifty ended in another state."}, "notes": ["The moments are spins alone, and a site's is that within a sphere whose radius is about 0.4 of its atom's shortest bond.", "A label such as S2 counts that element's sites, in the structure's order.", "The values with spin–orbit coupling rest on a further run, with no atom moved and the spins started along c. All the others leave it out."], "caution": "Some of these results are doubtful; see the notes after them.", "values": {"magnetic_order": "antiferromagnetic", "kind_of_order_is_decided_in_this_method": true, "net_moment_μB_per_formula_unit": 0.0, "site_moments_μB": {"Cr": [2.74, -2.74], "S2": [0.04, -0.04]}, "with_spin_orbit": {"sizes_of_spin_moments_μB": {"Cr": 2.74}}, "without_it_on_the_same_k_points": {"sizes_of_spin_moments_μB": {"Cr": 2.74}}, "list_of_orders": [{"order": "the ground state's order (spins opposed in none of the Cr–Cr pairs at 3.56 Å, all at 5.86 Å and all at 6.08 Å)", "energy_meV_per_magnetic_atom": -10.5}, {"order": "spins opposed in none of the Cr–Cr pairs at 3.56 Å, half at 5.86 Å and all at 6.08 Å", "energy_meV_per_magnetic_atom": -9.5}, {"order": "spins opposed in none of the Cr–Cr pairs at 3.56 Å, none at 5.86 Å and all at 6.08 Å", "energy_meV_per_magnetic_atom": -8.4}, {"order": "spins opposed in none of the Cr–Cr pairs at 3.56 Å, all at 5.86 Å and none at 6.08 Å", "energy_meV_per_magnetic_atom": -2.7}, {"order": "parallel spins", "energy_meV_per_magnetic_atom": 0}, {"order": "spins opposed in all of the Cr–Cr pairs at 3.56 Å, all at 5.86 Å and none at 6.08 Å", "energy_meV_per_magnetic_atom": 11.3}]}, "structure": {"cell": {"a": 5.864, "b": 3.559, "c": 6.082, "beta": 91.62}, "sites": [["Cu", "1a", 0, 0, 0], ["Cr", "1d", 0.5, 0, 0], ["Hf", "1h", 0.5, 0.5, 0.5], ["S", "2m", 0.2542, 0, 0.3174], ["S", "2n", 0.2598, 0.5, 0.8403]], "relaxed_in": "r²SCAN", "starting_structure": "a calculated one from the Materials Project"}, "ground_state": {"method": "r²SCAN", "program": "dft", "energy_above_hull_meV_per_atom": 81}, "notes_on_the_results": {"notes": ["By their coarse meshes of k-points, the list's energies can be several meV off.", "The crystal lies 81 meV per atom above another structure of this formula, one from the Materials Project in space group Imma.", "Spins are parallel out to 3.56 Å, and opposed in all of the Cr–Cr pairs at 5.86 Å and in all at 6.08 Å. The spins form alternating (1 0 −1) layers, 4.3 Å apart.", "This is the lowest state found from 11 collinear starts. The list's distances and energies, per Cr, are from rougher runs with fewer k-points, on the structure relaxed from parallel spins. With the full k-points, and relaxed only where that promised a gain, this state lies 10.5 meV per Cr below parallel spins. Relaxing this order promised next to no gain, so its structure is the one to which the parallel start relaxed. The list leaves out further states, from +1.9 up.", "Without a U, the gap in r²SCAN of a compound with moments on an open d shell can be several times too narrow."]}}